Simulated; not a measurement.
{"formula": "Ti2Pd8Ge", "space_group": "Immm", "property": "orbital make-up of the electronic states", "method": {"name": "r²SCAN, with Löwdin's projections of the states", "program": "our DFT code", "known_error": "In our tests on 61 crystals, our DFT code and VASP agreed within 0.05 eV on a centre and 1 point on a share nine times in ten, but another choice of orbitals often changes a share by 10 to 60% of itself, and typically moves a centre by 0.1 eV, or by 0.3 for an early metal's d and 0.7 for a metal's p."}, "notes": ["Our DFT code projects the states on free atoms' orbitals, made orthogonal by Löwdin's method, and our own script averages over energy, so counts and shares are approximate.", "A shell's centre is the mean energy of the middle 80% of its filled states, over all its element's atoms, and its marks are the means around their 10% and 90% points. Its count includes its share of the bonds, so a formally empty shell has one too.", "Energies are from the Fermi level, and states are counted down to −12 eV, or −17 for Ti 3d, Ge 4s and Ge 4p. A shell may have gaps between its marks, so its centre is a mean and needn't be a level. Weight in a distant band can pull a mark far out, and the centre too.", "Densities of states are of both spins, and are converged to about 5%, except beside narrow peaks and in dips. Those at the Fermi level are averaged over about 0.1 eV, so beside a steep edge they take in its tail.", "The rest of the states lies in shells that aren't named, such as most elements' outer s, or in no orbital, as between the atoms. Most metals' empty p shells aren't projected on, so their neighbours' counts and shares take in part of that weight."], "structure": {"cell": {"a": 4.442, "b": 5.654, "c": 13.381}, "sites": [["Ti", "4i", 0, 0, 0.1898], ["Pd", "4g", 0, 0.2431, 0], ["Pd", "4j", 0.5, 0, 0.3146], ["Pd", "8l", 0, 0.2624, 0.3613], ["Ge", "2c", 0.5, 0.5, 0]], "relaxed_in": "r²SCAN", "starting_structure": "a calculated one from the Alexandria database"}, "values": {"filled_shells": {"Ti 3d": {"electrons_per_atom": 2.7, "centre_eV": -2.45, "lower_mark_eV": -5.0, "upper_mark_eV": -0.3}, "Pd 4d": {"electrons_per_atom": 9.3, "centre_eV": -3.34, "lower_mark_eV": -5.2, "upper_mark_eV": -1.5}, "Ge 4s": {"electrons_per_atom": 1.4, "centre_eV": -9.64, "lower_mark_eV": -10.6, "upper_mark_eV": -2.8}, "Ge 4p": {"electrons_per_atom": 2.8, "centre_eV": -4.17, "lower_mark_eV": -6.2, "upper_mark_eV": -0.7}}, "states_at_the_fermi_level_per_eV_per_atom": 0.4, "mean_states_per_eV_per_atom_in_ranges_from_the_fermi_level": {"−1.5 to 0 eV": 0.67, "−0.3 to 0 eV": 0.41, "0 to 0.3 eV": 0.36, "0 to 1.5 eV": 0.82}, "shares_at_the_fermi_level_percent": {"Ti 3d": 36, "Pd 4d": 34, "Ge 4p": 6, "Ge 4s": 1, "the rest": 23}, "states_at_the_fermi_level_per_eV_per_atom_of_its_element": {"Ti 3d": 0.79, "Pd 4d": 0.19, "Ge 4s": 0.031, "Ge 4p": 0.26}}, "ground_state": {"method": "r²SCAN", "program": "our DFT code", "energy_above_hull_meV_per_atom": 76, "magnetic_order": "none"}, "notes_on_the_results": {"notes": ["Within 1.5 eV of the Fermi level the density of states, per eV and atom and averaged over about 0.1 eV, is highest (1.46) at the upper end of that range. Within 1.5 eV of the Fermi level it is lowest (0.35) at +0.20 eV."]}, "run_times": {"this_property": ["Our DFT code, r²SCAN single point with density of states (11 atoms, 9×9×9 k-mesh, 16×16×16 k-mesh for the density of states): 60 s on 16 vCPUs (Intel Xeon)."]}}